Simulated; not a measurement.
{"formula": "Ag2ZnSnTe4", "space_group": "I-4", "property": "point defect", "of": {"defect": "Sb on Sn's site"}, "method": {"name": "HSE06 supercell at one k-point, with the atoms held where r²SCAN+rVV10 left them after a search in PBEsol, and corrected for its size", "program": "VASP 6.6.1, with our DFT code for the band gap and the permittivities, and pydefect 0.10.1 for the correction"}, "notes": ["Only the nearest neighbours are listed, so longer bonds may be left out.", "The remaining notes are on the crystal's structure and ground state.", "The ground state's two gaps alone don't show whether spin–orbit coupling has inverted the bands.", "r²SCAN+rVV10 puts Cu's and Ag's filled d levels too high, so such a compound's gap is typically 0.6 to 1.1 eV too narrow, and can close.", "With spin–orbit coupling a gap in r²SCAN+rVV10 is usually too narrow, unless the bands are inverted, so it needn't be nearer the real one than the gap without."], "caution": "Some of these results are doubtful; see the notes after them.", "structure": {"cell": {"a": 6.388, "c": 12.38}, "sites": [["Ag", "2a", 0, 0, 0], ["Ag", "2c", 0, 0.5, 0.25], ["Zn", "2b", 0, 0, 0.5], ["Sn", "2d", 0, 0.5, 0.75], ["Te", "8g", 0.241, 0.2419, 0.3806]], "relaxed_in": "r²SCAN+rVV10", "starting_structure": "a calculated one, made by putting other elements into a structure from the Materials Project or the Crystallography Open Database and relaxing it with the learned potential PET-OMat"}, "values": {"host_band_gap_eV": 0.88, "stable_charges": [1, 0], "transition_levels": [{"charges": "+1/0", "above_valence_band_eV": 0.43, "below_conduction_band_eV": 0.45}]}, "ground_state": {"method": "r²SCAN+rVV10", "program": "our DFT code", "energy_above_hull_meV_per_atom": 18, "magnetic_order": "none"}, "notes_on_the_results": {"notes": ["Charges from +1 to −1 were calculated, in a supercell of 48 atoms whose images lie 11.8 Å apart. There, at one mean-value k-point, away from Γ, VASP relaxed ten defect structures with PBEsol, and then, with r²SCAN+rVV10, the best at each charge that the defect held. A relaxation stops, often at its first step in the second functional, once it is predicted to gain under 4 meV more in the first or 8 meV in the second, and that gain is counted. One that runs out of steps may have up to 50 meV left. The size correction (after Kumagai and Oba) uses a static permittivity of 11.2 to 11.9 by axis, from our DFT code's perturbation theory with r²SCAN. That functional gives this crystal a direct gap of only 0.45 eV, so the permittivity is a rough one, from a coarse k-mesh that avoids the points of high symmetry.", "VASP then ran HSE06 on three of the defect's structures and on the perfect cell, with the atoms held. Those are the states that were stable in r²SCAN or might become so, and the hybrid hasn't tested any other charge. The valence-band top is the perfect cell's highest level, moved by r²SCAN's step from its k-point to the true top, and the gap of 0.9 eV is HSE06's by our DFT code. These values leave out spin–orbit coupling, which narrows the ground state's gap by 0.18 eV.", "As the Fermi level rises through the gap, the defect's charge goes from +1 to 0. (+1/0) lies 0.43 eV above the valence-band top and 0.45 eV below the conduction-band bottom. No negative state was found to be stable in the gap (though the crossing (0/−1) lies only 0.02 eV inside the conduction band).", "Counting from the valence-band top, the study from r²SCAN+rVV10's energies, in the same gap, has (+1/0) at 0.34 eV; (0/−1) at 0.80 eV.", "At a charge of +1, it has 4 Te at 2.81 Å, where Sn had 4 Te at 2.78 Å. At a charge of 0, with one unpaired electron and 70% of the atoms' spin on four Te, it has 4 Te at 2.87 Å, where Sn had 4 Te at 2.78 Å.", "Not every starting structure settled in the search for a distortion that traps an electron at a charge of +1, so a lower state at a charge of 0 may have been missed."], "on_the_method": {"known_error": "Twenty donors' levels were 0.13 eV from measured ones on average, but the eight deeper than 0.1 eV were 0.3 off and the worst 1.2."}}, "run_times": {"this_property": ["Our DFT code, r²SCAN single point, 2 runs (8 atoms): 10 s (36 k-points) and 22 s (144 k-points) on 4 vCPUs.", "Our DFT code, r²SCAN single point with band energies, 2 runs (8 atoms, 5×5×5 k-mesh): 15 s (bands at 3 k-points) and 41 s (bands at 80 k-points) on 4 vCPUs.", "Our DFT code, HSE06 single point with band energies (8 atoms, 75 k-points, bands at 1 k-point): 80 s on 16 vCPUs (AMD EPYC).", "Our DFT code, HSE06 single point (8 atoms, 75 k-points): 65 s on 16 vCPUs (AMD EPYC).", "Our DFT code, r²SCAN single point with band energies (8 atoms, 75 k-points, bands at 4 k-points): 7 s on 4 vCPUs (Intel Xeon 6975P-C).", "Our DFT code, r²SCAN DFPT permittivity and Born charges with their ground state (8 atoms, 32 k-points): 1.8 min on 16 vCPUs (AMD EPYC).", "Our DFT code, r²SCAN DFPT Γ-point phonons with their ground state (8 atoms, 32 k-points): 62 min on 4 vCPUs (Intel Xeon Platinum 8488C).", "pydefect, finite-size charge corrections, 12 runs: 2 to 3 s each on 4 vCPUs (AMD EPYC), summing to 33 s.", "Its runs, timed or not, include those on the perfect crystal, and the semilocal search for the defect's structures."]}}